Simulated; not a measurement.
{"formula": "C15H18O4S", "space_group": "P-1", "property": "band gap", "method": {"name": "HSE06, without phonons or spin–orbit coupling, but for the values that name the coupling", "program": "dft", "known_error": "In our tests on crystals of molecules or rare-gas atoms, HSE06's gap was 2 to 4.6 eV narrower than our G₀W₀'s and 3.8 narrower than one measured band gap, though 0.3 above one edge of absorption."}, "notes": ["Coordinates of k are in the reciprocal axes of the conventional cell."], "structure": {"cell": {"a": 8.294, "b": 8.342, "c": 11.381, "alpha": 108.4, "beta": 91.21, "gamma": 116.24}, "sites": [["C", "2i", 0.0321, 0.4831, 0.1442], ["C", "2i", 0.0366, 0.4876, 0.28], ["C", "2i", 0.0763, 0.9922, 0.75], ["C", "2i", 0.1685, 0.0238, 0.8653], ["C", "2i", 0.1773, 0.4357, 0.0864], ["C", "2i", 0.1549, 0.9795, 0.6427], ["C", "2i", 0.2339, 0.5177, 0.4663], ["C", "2i", 0.2297, 0.5484, 0.344], ["C", "2i", 0.2725, 0.3767, 0.4611], ["C", "2i", 0.3053, 0.2887, 0.3337], ["C", "2i", 0.3094, 0.4227, 0.2634], ["C", "2i", 0.3303, 0.9992, 0.6518], ["C", "2i", 0.3445, 0.0447, 0.8728], ["C", "2i", 0.4121, 0.5284, 0.8141], ["C", "2i", 0.4251, 0.0323, 0.7665], ["H", "2i", -0.0098, 0.5867, 0.3356], ["H", "2i", 0.0559, 0.6547, 0.72], ["H", "2i", 0.1036, 0.6237, 0.9127], ["H", "2i", 0.0583, 0.6225, 0.1423], ["H", "2i", 0.0824, 0.9562, 0.5538], ["H", "2i", 0.1058, 0.0325, 0.9476], ["H", "2i", 0.133, 0.3535, -0.0144], ["H", "2i", 0.2057, 0.6021, 0.5491], ["H", "2i", 0.2847, 0.3296, 0.5378], ["H", "2i", 0.3061, 0.5665, 0.1021], ["H", "2i", 0.2705, 0.4158, 0.7917], ["H", "2i", 0.319, 0.6979, 0.3551], ["H", "2i", 0.3929, 0.9914, 0.569], ["H", "2i", 0.4347, 0.2828, 0.3393], ["H", "2i", 0.4176, 0.0707, 0.9626], ["H", "2i", 0.4157, 0.654, 0.7995], ["H", "2i", 0.4366, 0.9485, 0.2259], ["H", "2i", 0.469, 0.5705, 0.913], ["O", "2i", 0.1698, 0.9552, 0.3545], ["O", "2i", 0.1804, 0.9592, 0.1375], ["O", "2i", 0.2127, 0.317, 0.1399], ["O", "2i", 0.4938, 0.5513, 0.2676], ["S", "2i", 0.147, 0.0343, 0.2623]], "relaxed_in": "r²SCAN+rVV10", "starting_structure": "a measured one from the Crystallography Open Database"}, "values": {"band_gap_eV": 5.05, "gap_type": "indirect, but nearly direct", "valence_top_at": "zone-boundary point k = (0, 0.5, 0)", "conduction_bottom_at": "zone-boundary point k = (0.5, 0, −0.5)", "least_direct_gap_eV": 5.06, "least_direct_gap_at": "zone-boundary point k = (0.5, 0, −0.5)", "band_gap_with_spin_orbit_eV": 5.05}, "ground_state": {"method": "r²SCAN+rVV10", "program": "dft", "energy_above_hull_meV_per_atom": 213, "band_gap_eV": 4.16, "magnetic_order": "none"}, "notes_on_the_results": {"notes": ["Spin–orbit coupling doesn't change the gap in r²SCAN on this structure, and so is taken not to change HSE06's.", "The remaining notes are on the crystal's structure and ground state.", "Its volume ends 7% smaller than in the measured structure from which it began. The calculation leaves out thermal and zero-point expansion."]}, "run_times": {"this_property": ["HSE06 single point with band energies (76 atoms, 12 k-points, bands at 6 k-points): 40 s on 32 vCPUs (Intel Xeon).", "r²SCAN single point, 2 runs (76 atoms): 9 s (18 k-points) and 24 s (80 k-points) on 16 vCPUs.", "r²SCAN single point with band energies, 2 runs (76 atoms, 18 k-points): 47 s (bands at 38 k-points) and 51 s (bands at 96 k-points) on 16 vCPUs (Intel Xeon).", "r²SCAN+SOC single point with band energies (76 atoms, 18 k-points, with a search for the band edges over many further k-points): 97 s on 16 vCPUs (Intel Xeon).", "Together these used 82 vCPU-minutes.", "Of these, the runs added for a study of the band edges with spin–orbit coupling (methods run: r²SCAN, r²SCAN+SOC) used 61 vCPU-minutes.", "A calculation may also rest on runs that weren't added for it."]}}